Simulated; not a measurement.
{"formula": "TlNp2F8", "space_group": "C2/m", "property": "magnetic ground state among collinear orders", "method": {"name": "r²SCAN", "program": "dft", "known_error": "On compounds of Ce, Yb and the actinides in our tests, it told rightly whether a magnet has a net moment or is an antiferromagnet in 29 of 41, and gave moments to 30 of 43 that have no magnetic order."}, "notes": ["The moments are spins alone, and a site's is that within a sphere whose radius is about 0.4 of its atom's shortest bond.", "The values with spin–orbit coupling rest on a further run, with no atom moved and the spins started along c. All the others leave it out. A small change in an actinide's spin doesn't show that the coupling matters little.", "The polarisation is averaged over about 0.1 eV.", "A partly filled 5f shell has several states in r²SCAN, and a calculation can end in one that is up to 0.1 eV per atom above the lowest, with another gap and another ranking of the magnetic orders.", "The moments on neptunium are the spins alone, without the orbital moment, which opposes the spin and is usually as large or larger. The real moments on neptunium, and their order, may be quite different, or they may vanish.", "r²SCAN can give a metal moments that are too large, or that the real one lacks, and can choose the wrong order."], "caution": "Some of these results are doubtful; see the notes after them.", "values": {"magnetic_order": "ferromagnetic", "kind_of_order_is_decided_in_this_method": false, "net_moment_μB_per_formula_unit": 7.0, "magnetisation_T": 0.47, "site_moments_μB": {"Np": 3.06}, "spin_polarisation_at_fermi_level_percent": 100, "whole_band_gap_of_the_insulating_spin_eV": 5.13, "with_spin_orbit": {"sizes_of_spin_moments_μB": {"Np": 2.93}, "net_spin_moment_μB_per_formula_unit": 6.74}, "without_it_on_the_same_k_points": {"sizes_of_spin_moments_μB": {"Np": 3.06}, "net_spin_moment_μB_per_formula_unit": 7.0}, "list_of_orders_from_another_structure_or_filling": [{"order": "spins opposed in none of the Np–Np pairs at 3.91 Å, half at 3.95 Å and none at 4.48 Å", "energy_meV_per_magnetic_atom": -30}, {"order": "spins opposed in all of the Np–Np pairs at 3.91 Å, half at 3.95 Å and none at 4.48 Å", "energy_meV_per_magnetic_atom": -30}, {"order": "spins opposed in all of the Np–Np pairs at 3.91 Å, none at 3.95 Å and none at 4.48 Å", "energy_meV_per_magnetic_atom": -25}, {"order": "spins opposed in none of the Np–Np pairs at 3.91 Å, half at 3.95 Å and all at 4.48 Å", "energy_meV_per_magnetic_atom": -23}, {"order": "parallel spins", "energy_meV_per_magnetic_atom": 0}]}, "structure": {"cell": {"a": 7.187, "b": 11.025, "c": 4.461, "beta": 99.27}, "sites": [["Tl", "2a", 0, 0, 0], ["Np", "4h", 0, 0.3237, 0.5], ["F", "4g", 0, 0.2648, 0], ["F", "4i", 0.3998, 0, 0.235], ["F", "8j", 0.1911, 0.1467, 0.5724]], "relaxed_in": "r²SCAN", "starting_structure": "a calculated one from the Alexandria database"}, "ground_state": {"method": "r²SCAN", "program": "dft", "energy_above_hull_meV_per_atom": 12}, "notes_on_the_results": {"notes": ["By their coarse meshes of k-points, the list's energies can be several meV off.", "The magnetic order is undecided, since the lowest states are too close to rank with confidence. One of them has opposed spins and no net moment, and the values are for another. The pairs that F bridges at over 140° are Np–F–Np at 4.46 Å (148°).", "This is the lowest state found from 12 collinear starts. The list's distances and energies, per Np, are from rougher runs with fewer k-points, on the structure to which parallel spins first relaxed. With the two compared states relaxed and with the full k-points, the best other state lies within 0.1 meV per Np of it. The list leaves out further states, from −23 up.", "Parallel spins gain 46 meV per Np by a distortion that changes the crystal's symmetry, to which an opposed order led, and the comparison allows for that. Much of that gain may come from another filling of the f orbitals, and not from the atoms' moves.", "A distortion to a lower symmetry strains the crystal by up to 0.9% and shifts atoms by up to 0.07 Å, which is averaged out in the structure that is given. Before that averaging, Np has 8 F at 2.30 to 2.39 Å.", "The list is from before parallel spins gained 46 meV per Np, so its differences hold much of that gain, and aren't couplings of the spins.", "The ground state's Fermi level lies about 0.1 eV above a gap of about 0.5 eV, with 1 electron between them for every 11 atoms, and about 0.1 eV below a gap of about 1.1 eV, with 1 hole between them for every 11 atoms. It is a half-metal, with its gap in the minority spin. r²SCAN puts the filled 5f levels of neptunium too high and the empty ones too low, which can close a gap, and then makes its magnetic order and spin polarisation unreliable. Such salts are usually insulators, so the real crystal may well have a gap."]}}